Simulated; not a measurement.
{"formula": "Zr2NiAl5", "space_group": "Pbam", "property": "optical response and colour of a metal", "method": {"name": "r²SCAN", "program": "dft", "known_error": "In our tests on 21 metals, its reflectance near 633 nm missed the measured one by 4 percentage points in the median, but by 19 to 28 in copper, TiN and AuAl₂, and in an earlier test by 38 in VN."}, "notes": ["The spectrum is that of independent particles, without local fields or spin–orbit coupling. The free electrons' damping isn't calculated, but taken as 0.1 eV. The transitions between bands are smeared by 0.1 eV, and their lifetimes, which would smooth peaks and dips, are left out.", "A reflectance is a flat surface's at normal incidence, and the colour is that of its mirror reflection in daylight. They and ε are means over polarisations. The film is free-standing and has that mean ε, and the sunlight is AM1.5G. The sphere is far smaller than the wavelength, and a value for a range is a mean over photon energy.", "The lowest plasmon is taken as the first energy at which ε₁ rises through zero with an ε₂ under 2, or under 5 if that zero is sharp. The strongest peak of energy loss can lie far higher. Over 8 eV ε₁ often grazes zero, so the plasmon can be many eV wide, and another zero could have counted. Its energy hasn't been tested against measurement."], "structure": {"cell": {"a": 5.697, "b": 11.366, "c": 4.036}, "sites": [["Zr", "4g", 0.2291, 0.3685, 0], ["Ni", "2b", 0, 0, 0.5], ["Al", "2d", 0, 0.5, 0.5], ["Al", "4g", 0.2217, 0.1134, 0], ["Al", "4h", 0.0068, 0.7621, 0.5]], "relaxed_in": "r²SCAN", "starting_structure": "a calculated one from the Alexandria database"}, "values": {"unscreened_plasma_energy_of_free_electrons_eV": 3.65, "least_unscreened_plasma_energy_over_polarisations_eV": 3.42, "polarisation_of_plasmon_and_onset": "along c", "lowest_plasmon_eV": 16.73, "interband_onset_eV": null, "reflectance_percent": {"450 nm": 49, "550 nm": 50, "633 nm": 51, "650 nm": 51}, "permittivity_at_633_nm": {"ε1": 4.7, "ε2": 21}, "interband_ε2": {"0.5 eV": 47, "0.75 eV": 37, "1 eV": 25, "1.25 eV": 24, "1.5 eV": 22, "2 eV": 20, "3 eV": 17, "5 eV": 12}, "colour_CIELAB": {"L*": 76, "a*": 1, "b*": 1, "C*": 1}, "sunlight_absorbed_by_an_opaque_piece_percent": 46, "daylight_through_a_10_nm_film_percent": 23, "width_of_hyperbolic_range_eV": 0.0, "absorption_of_a_small_sphere_in_water_um2_per_um3": {"400 to 700 nm": 13, "700 to 1350 nm": 5.6}, "mean_interband_ε2_from_800_to_2500_nm": 30}, "ground_state": {"method": "r²SCAN", "program": "dft", "energy_above_hull_meV_per_atom": 75, "magnetic_order": "none"}, "notes_on_the_results": {"notes": ["The free electrons' plasma energy is 3.65 eV (3.4 along a, 3.4 along b and 4.1 along c). The plasmon is given for light polarised along c, where the crystal conducts best. That polarisation's ε₁ first rises through zero at 1.15 eV, but with an ε₂ of 21 that is too damped to count as a plasmon. The lowest zero that is sharp, or has little loss, is the plasmon at 16.73 eV.", "For light polarised along c, the ε₂ of the transitions between bands is already over 1 at 0.3 eV, the lowest energy that is looked at, so no onset is given. A clear window, in which it stays under 1 just above the plasmon, is looked for only where the plasmon lies under 5 eV.", "The absorption of a small sphere of it in water has no strong, clear peak between 0.5 and 5 eV, but rises to 40 μm² per μm³ by 5 eV. The sphere's plasmon needs ε₁ near −3.5 and a small ε₂.", "From 3.13 eV to 3.75 eV, ε₁ is negative for one polarisation and positive for another, and that is the widest of several such stretches. But to count as hyperbolic it has to be larger in size than ε₂ in both, and no such range is 0.05 eV wide. Within that stretch it comes nearest at 3.48 eV, where ε is −0.59 + 14i along a, 0.92 + 13i along b and 0.22 + 14i along c."]}, "run_times": {"this_property": ["r²SCAN single point with independent-particle optics (16 atoms, 240 k-points, 120-point k-mesh for the optics, 167 bands, k·p interpolation between the k-points): 1.9 min on 4 vCPUs (AMD EPYC)."]}}